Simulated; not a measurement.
{"formula": "K3Cr11S18", "space_group": "C2/m", "property": "Bader charges", "method": {"name": "r²SCAN, with Bader's analysis of the density", "program": "our DFT code", "known_error": "In our tests on over 100 crystals, our DFT code's and VASP's mean charges of an element differed by 0.01 e in the median, and by about 0.3 e at most, in perchlorates, where our DFT code's match a calculation with all the electrons."}, "notes": ["Sites are numbered by element in the order of the structure's list, and are given only where an element's atoms differ by 0.05 e or more.", "A Bader charge is not an oxidation state: in a salt it's usually smaller, and in an alloy it also counts how the atoms share the space.", "Our own script averages the atoms' charges, and gives any maximum of the density on a bond between two like atoms of a non-metal or metalloid to those atoms.", "The remaining notes are on the crystal's structure and ground state.", "r²SCAN can choose the wrong magnetic order, or give one to a crystal that really has none."], "caution": "The crystal's structure or ground state is in some doubt; see the notes after the results.", "structure": {"cell": {"a": 21.28, "b": 3.508, "c": 16.439, "beta": 99.82}, "sites": [["K", "2a", 0, 0, 0], ["K", "4i", 0.3046, 0, 0.4074], ["Cr", "2d", 0, 0.5, 0.5], ["Cr", "4i", 0.0308, 0, 0.7527], ["Cr", "4i", 0.0899, 0, 0.3663], ["Cr", "4i", 0.2079, 0, 0.0713], ["Cr", "4i", 0.3328, 0, 0.1792], ["Cr", "4i", 0.3488, 0, 0.7761], ["S", "4i", 0.076, 0, 0.2178], ["S", "4i", 0.0787, 0, 0.5075], ["S", "4i", 0.1357, 0, 0.7266], ["S", "4i", 0.2064, 0, 0.9241], ["S", "4i", 0.2267, 0, 0.2183], ["S", "4i", 0.3327, 0, 0.6239], ["S", "4i", 0.3657, 0, 0.9259], ["S", "4i", 0.4379, 0, 0.1512], ["S", "4i", 0.4955, 0, 0.6469]], "relaxed_in": "r²SCAN", "starting_structure": "a calculated one from the Materials Project"}, "values": {"mean_charges_e": {"K": 0.84, "Cr": 1.4, "S": -0.99}, "charges_of_unlike_sites_e": {"S1": -1.0, "S2": -1.01, "S3": -0.93, "S4": -1.06, "S5": -1.0, "S6": -1.06, "S7": -0.94, "S8": -0.93, "S9": -1.03}, "mean_basin_volumes_Å3": {"K": 21.2, "Cr": 9.6, "S": 24.2}}, "ground_state": {"method": "r²SCAN", "program": "our DFT code", "energy_above_hull_meV_per_atom": 0, "magnetic_order": "antiferromagnetic"}, "notes_on_the_results": {"notes": ["The remaining notes are on the crystal's structure and ground state.", "Without a U, the gap in r²SCAN of a compound with moments on an open d shell can be several times too narrow."]}, "run_times": {"this_property": ["Our DFT code, r²SCAN single point with Bader charges (64 atoms, 48 k-points, spin-polarised): 6.4 min on 16 vCPUs (AMD EPYC)."]}}